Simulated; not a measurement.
{"formula": "C6H4N2S3", "space_group": "Cc", "property": "band gap", "method": {"name": "HSE06, without phonons or spin–orbit coupling, but for the values that name the coupling", "program": "dft", "known_error": ""}, "notes": ["HSE06's band edges were sought on its k-mesh, at points where the ground state's bands lie at or near their edges, and where its own levels pointed to a narrower gap. So a place that symmetry doesn't fix is usually taken from those bands, and is only rough.", "Coordinates of k are in the reciprocal axes of the conventional cell."], "structure": {"cell": {"a": 5.164, "b": 13.592, "c": 10.793, "beta": 93.84}, "sites": [["C", "4a", 0, 0.0081, 0], ["C", "4a", 0.0406, 0.2687, 0.692], ["C", "4a", 0.0914, 0.1544, 0.8353], ["C", "4a", 0.1588, 0.4053, 0.0738], ["C", "4a", 0.2209, 0.4876, 0.1427], ["C", "4a", 0.3256, 0.2103, 0.2537], ["H", "4a", 0.0159, 0.3502, 0.0926], ["H", "4a", 0.0965, 0.3074, 0.6105], ["H", "4a", 0.126, 0.4909, 0.725], ["H", "4a", 0.1753, 0.1569, 0.2294], ["N", "4a", 0.1902, 0.1921, 0.7378], ["N", "4a", 0.4143, 0.4552, 0.6017], ["S", "4a", 0.2513, 0.0585, 0.9184], ["S", "4a", 0.3097, 0.7113, 0.8775], ["S", "4a", 0.3481, 0.4, 0.951]], "relaxed_in": "r²SCAN+rVV10", "starting_structure": "a measured one from the Crystallography Open Database"}, "values": {"band_gap_eV": 3.91, "gap_type": "indirect, but nearly direct", "valence_top_at": "near k = (0.28, 0, −0.33)", "conduction_bottom_at": "near k = (0.52, 0, 0.37)", "least_direct_gap_eV": 3.93, "least_direct_gap_at": "zone-boundary point k = (0.5, 0.5, −0.5)", "band_gap_with_spin_orbit_eV": 3.91}, "ground_state": {"method": "r²SCAN+rVV10", "program": "dft", "energy_above_hull_meV_per_atom": 288, "band_gap_eV": 3.08, "magnetic_order": "none"}, "notes_on_the_results": {"notes": ["Spin–orbit coupling doesn't change the gap in r²SCAN on this structure, and so is taken not to change HSE06's."]}, "run_times": {"this_property": ["HSE06 single point with band energies (30 atoms, 20 k-points, bands at 5 k-points): 31 s on 16 vCPUs (AMD EPYC).", "r²SCAN single point (30 atoms, 30 k-points): 14 s on 4 vCPUs (AMD EPYC).", "r²SCAN single point (30 atoms, 108 k-points): 13 s on 16 vCPUs (AMD EPYC).", "r²SCAN single point with band energies, 2 runs (30 atoms, 30 k-points): 13 s (bands at 42 k-points) and 17 s (bands at 68 k-points) on 16 vCPUs (AMD EPYC).", "r²SCAN+SOC single point with band energies (30 atoms, 30 k-points, with a search for the band edges over many further k-points): 62 s on 16 vCPUs (AMD EPYC).", "Together these used 37 vCPU-minutes.", "Of these, the runs added for a study of the band edges with spin–orbit coupling (methods run: r²SCAN, r²SCAN+SOC) used 29 vCPU-minutes.", "A calculation may also rest on runs that weren't added for it."]}}